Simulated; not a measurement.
{"material": "amorphous SiO₂/largely crystalline HfO₂ with an oxide layer of 75% Ca and 25% Mg", "family": "dipole layers between amorphous silica and largely crystalline hafnia", "design": {"dopant": "Ca", "codopant": "Mg", "share": 25}, "added_cations_1e14_per_cm2": {"Ca": 5.44, "Mg": 1.81}, "method": "Learned potentials made this structure. NEP89 quenched the two films, and PET-MAD relaxed them, and then, with every mass set to 25 u, melted the middle of the stack at 5000 K, held it at 3200 K for 4.5 ps, cooled it to 1400 K in 9 ps and then to 100 K, and relaxed it. r²SCAN at 500 eV (PAW, Γ point, dipole correction) then relaxed it for up to 12 steps, towards 0.12 eV/Å. Atoms tagged 0 stayed where the potentials put them, and those tagged 2 moved as one body. The undoped stacks' and crystalline oxides' values were calculated beforehand in the DFT code, with the same PAW files. A threshold shift is the vacuum step of a blank, which is the same stack with a layer of HfO₂, less this stack's.", "check_against_measurements": "This method missed its check: for six elements, differences between mean shifts were 0.32 V off, where 0.25 was allowed and predicting no change gives 0.44. That supports a large change's direction, and not its size. The other quantities are unchecked. No measured shift was compared for Ca.", "limits": "There is no silicon channel, gate metal or fixed charge, and the layer was put at the interface by hand. The potentials have no explicit long-range electrostatics. PET-MAD's energies favour large dipoles more than r²SCAN's do, so it probably exaggerates differences between layers. The slab's free faces can set its gap. The melt's height is fixed by an assumed volume for each oxide, which the added thickness mostly repeats.", "note": "This is one small glass. Its step scatters from glass to glass by 0.6 to 1.2 V, depending on the layer, so only the mean of many is a prediction. A state's shares are as the DFT code divides it among the atoms, and another division would give other shares.", "zero_of_the_shifts": "The blank only adds HfO₂ to HfO₂, which should shift nothing, yet its vacuum step lies 0.26 ± 0.05 V from that of the stack with no layer, for an unknown cause. So the zero of these shifts is unsure by about that much, and those from the blank were mostly more negative than the measured ones.", "threshold_shift_of_all_cells_V": {"mean": -0.756, "standard_error": 0.079, "cells": 127, "mean_from_the_stack_with_no_layer": -0.495}, "r2SCAN": {"vacuum_step_hafnia_less_silica_eV": -0.091, "slab_gap_eV": 3.769, "highest_filled_state_shares": {"O": 0.93, "Si": 0.0, "Hf": 0.02, "Ca": 0.04, "Mg": 0.01}, "lowest_empty_state_shares": {"O": 0.69, "Si": 0.21, "Hf": 0.02, "Ca": 0.07, "Mg": 0.02}, "threshold_shift_V": -1.37, "largest_force_left_eV_per_angstrom": 0.075, "dopants": {"Ca": {"effective_coordination_number": 4.6, "oxygen_bond_angstrom": 2.308, "share_of_its_oxygens_on_Si": 0.21, "share_of_its_oxygens_on_Hf": 0.83}, "Mg": {"effective_coordination_number": 4.02, "oxygen_bond_angstrom": 2.059, "share_of_its_oxygens_on_Si": 0.14, "share_of_its_oxygens_on_Hf": 0.86}}, "Si_O_Si_bridges": 45, "oxygens_on_one_Si": 6, "O_O_bonds": 0}, "structure_from_the_learned_potentials": {"cell_angstrom": [10.5, 10.5, 29.0], "elements": "O Si O O O O O O O O O O O Si Si Si O O Si Si O O O O Si Si O Si Si O Si O Si O O O O Si O Si Si O O O Si O O O O O Si O O O O O O O Si O Si O Si O O Si Si Si Si O O O Hf O O Hf Hf O O O O O O O O O O O O Hf O O O Hf O Hf O O O O O O Hf O Hf O O Hf Hf Hf O O Hf O O O Hf Hf O O O O Hf O Hf Hf O Hf O Hf O Hf O O Hf Hf O O O Hf O O O Hf O Ca Mg O Ca Ca Ca O Ca Ca O O O O O Mg", "tags": "0110011100010000110011011111000110010011100000101001011000011110001100111112112222211121222111121121222111221121222211221121212211222112221112121111111111111111", "positions_angstrom": [[9.02, 7.674, 6.346], [7.865, 8.15, 12.584], [3.215, 7.835, 11.179], [6.569, 7.898, 8.956], [5.704, 0.952, 7.997], [4.121, 8.339, 13.621], [8.958, 8.377, 13.734], [2.568, 1.61, 10.157], [7.184, 9.766, 6.408], [5.627, 4.313, 5.78], [6.888, 3.154, 7.664], [1.866, 4.119, 11.02], [9.786, 10.264, 6.305], [10.114, 6.482, 6.684], [3.222, 9.884, 6.626], [6.782, 3.162, 6.036], [10.306, 0.479, 13.809], [2.437, 6.397, 14.381], [4.653, 4.762, 7.045], [9.652, 3.538, 6.32], [5.635, 6.083, 10.649], [1.7, 9.399, 9.935], [3.261, 10.345, 8.178], [5.747, 2.704, 10.043], [5.972, 5.698, 12.192], [1.999, 7.778, 10.07], [3.589, 9.054, 16.207], [1.376, 0.566, 13.418], [9.175, 4.836, 8.942], [6.327, 1.685, 5.546], [5.993, 0.391, 6.473], [6.351, 4.091, 12.213], [3.448, 8.995, 12.298], [0.166, 2.249, 6.179], [3.303, 5.57, 6.621], [0.108, 5.121, 12.79], [5.41, 5.811, 8.011], [2.508, 6.942, 7.038], [4.478, 10.108, 11.699], [5.561, 2.794, 11.643], [7.671, 8.905, 9.648], [2.224, 7.022, 8.63], [3.272, 8.268, 6.545], [9.987, 6.098, 8.276], [8.67, 9.215, 6.836], [1.891, 0.118, 6.004], [8.366, 8.264, 10.999], [4.352, 3.371, 7.882], [6.244, 1.431, 12.23], [10.084, 5.055, 5.873], [0.534, 0.724, 6.708], [9.897, 4.528, 10.346], [1.067, 7.062, 6.326], [1.462, 1.952, 12.483], [4.708, 5.848, 13.154], [8.748, 9.251, 8.458], [8.274, 3.358, 5.464], [9.363, 3.619, 7.903], [5.638, 2.512, 8.47], [3.973, 2.848, 11.98], [6.085, 10.392, 11.711], [7.181, 6.664, 12.705], [0.595, 5.156, 11.273], [4.597, 10.316, 5.906], [0.81, 0.624, 8.337], [6.348, 6.304, 9.211], [2.467, 2.67, 11.402], [3.988, 6.802, 14.307], [2.168, 0.381, 9.227], [7.698, 5.417, 9.206], [6.75, 9.366, 12.788], [0.954, 6.745, 10.876], [9.33, 9.854, 15.492], [7.528, 0.833, 18.843], [7.307, 8.902, 19.862], [2.05, 0.792, 23.103], [2.244, 0.094, 19.463], [0.572, 8.661, 15.596], [3.8, 7.191, 23.535], [3.799, 9.998, 23.475], [7.298, 10.0, 23.483], [7.301, 1.941, 23.534], [3.8, 4.749, 23.481], [7.665, 0.502, 15.778], [7.256, 3.564, 20.01], [8.745, 3.312, 17.837], [9.04, 4.795, 21.527], [10.457, 0.512, 16.539], [9.049, 7.517, 21.719], [9.049, 0.795, 23.105], [5.548, 10.043, 21.522], [2.481, 6.548, 18.335], [5.84, 3.684, 17.862], [5.72, 10.395, 19.253], [0.033, 8.654, 19.916], [2.05, 6.043, 23.108], [7.703, 6.215, 16.664], [5.368, 1.142, 17.326], [9.039, 10.044, 21.521], [2.357, 0.795, 14.664], [7.298, 4.751, 23.489], [5.549, 4.795, 21.526], [5.551, 0.794, 23.107], [4.081, 3.511, 16.028], [5.782, 4.88, 19.465], [4.034, 1.11, 19.566], [3.8, 1.939, 23.533], [0.301, 3.38, 22.007], [1.897, 10.149, 16.277], [1.83, 4.928, 19.303], [2.047, 4.791, 21.525], [5.313, 6.568, 18.454], [3.802, 8.629, 22.004], [2.051, 2.264, 21.716], [5.55, 7.516, 21.722], [2.047, 10.04, 21.52], [3.849, 7.949, 17.912], [9.019, 4.536, 19.444], [0.298, 9.999, 23.473], [0.301, 7.191, 23.533], [1.985, 9.168, 18.112], [0.304, 0.763, 19.377], [0.3, 8.628, 22.003], [2.094, 3.763, 17.766], [7.3, 3.384, 22.01], [9.172, 10.043, 19.384], [7.301, 7.193, 23.536], [3.801, 3.38, 22.007], [0.31, 3.571, 19.94], [7.191, 2.113, 17.069], [0.302, 1.94, 23.532], [9.049, 6.045, 23.11], [5.552, 2.267, 21.721], [7.612, 6.049, 19.443], [7.231, 7.496, 18.075], [5.551, 6.044, 23.111], [9.05, 2.268, 21.719], [0.299, 4.749, 23.478], [10.457, 5.632, 18.558], [3.914, 2.662, 17.811], [3.841, 3.986, 19.678], [2.05, 7.514, 21.718], [10.44, 3.877, 15.545], [7.3, 8.634, 22.007], [4.774, 6.561, 15.686], [9.764, 3.071, 13.722], [5.723, 4.769, 16.06], [7.286, 3.478, 15.574], [2.135, 4.454, 15.557], [0.58, 7.35, 13.631], [0.362, 7.657, 17.885], [2.422, 1.17, 17.581], [0.329, 2.384, 17.671], [5.499, 10.041, 15.663], [5.79, 9.002, 17.702], [8.84, 8.873, 17.542], [3.943, 8.978, 19.724], [1.986, 9.684, 12.679], [6.823, 10.168, 10.279], [8.766, 4.612, 16.277]]}, "structure_after_r2SCAN": {"cell_angstrom": [10.5, 10.5, 29.0], "elements": "O Si O O O O O O O O O O O Si Si Si O O Si Si O O O O Si Si O Si Si O Si O Si O O O O Si O Si Si O O O Si O O O O O Si O O O O O O O Si O Si O Si O O Si Si Si Si O O O Hf O O Hf Hf O O O O O O O O O O O O Hf O O O Hf O Hf O O O O O O Hf O Hf O O Hf Hf Hf O O Hf O O O Hf Hf O O O O Hf O Hf Hf O Hf O Hf O Hf O O Hf Hf O O O Hf O O O Hf O Ca Mg O Ca Ca Ca O Ca Ca O O O O O Mg", "tags": "0110011100010000110011011111000110010011100000101001011000011110001100111112112222211121222111121121222111221121222211221121212211222112221112121111111111111111", "positions_angstrom": [[9.02, 7.674, 6.346], [8.032, 8.119, 12.557], [3.294, 7.827, 11.046], [6.569, 7.898, 8.956], [5.704, 0.952, 7.997], [4.264, 8.187, 13.432], [9.195, 8.329, 13.63], [2.687, 1.652, 10.035], [7.184, 9.766, 6.408], [5.627, 4.313, 5.78], [6.888, 3.154, 7.664], [1.956, 4.167, 10.872], [9.786, 10.264, 6.305], [10.114, 6.482, 6.684], [3.222, 9.884, 6.626], [6.782, 3.162, 6.036], [10.552, 0.476, 13.676], [2.676, 6.262, 14.406], [4.653, 4.762, 7.045], [9.652, 3.538, 6.32], [5.68, 6.082, 10.67], [1.684, 9.411, 9.926], [3.261, 10.345, 8.178], [5.807, 2.673, 10.032], [6.127, 5.657, 12.175], [2.002, 7.79, 10.053], [4.168, 9.185, 15.852], [1.596, 0.622, 13.254], [9.175, 4.836, 8.942], [6.327, 1.685, 5.546], [5.993, 0.391, 6.473], [6.518, 4.056, 12.134], [3.591, 8.945, 12.189], [0.166, 2.249, 6.179], [3.303, 5.57, 6.621], [0.227, 5.065, 12.748], [5.41, 5.811, 8.011], [2.508, 6.942, 7.038], [4.647, 10.036, 11.611], [5.651, 2.784, 11.632], [7.703, 8.88, 9.645], [2.224, 7.022, 8.63], [3.272, 8.268, 6.545], [9.987, 6.098, 8.276], [8.67, 9.215, 6.836], [1.891, 0.118, 6.004], [8.429, 8.208, 10.948], [4.352, 3.371, 7.882], [6.307, 1.415, 12.239], [10.084, 5.055, 5.873], [0.534, 0.724, 6.708], [9.927, 4.527, 10.323], [1.067, 7.062, 6.326], [1.562, 1.977, 12.293], [4.929, 5.694, 13.229], [8.748, 9.251, 8.458], [8.274, 3.358, 5.464], [9.363, 3.619, 7.903], [5.638, 2.512, 8.47], [4.052, 2.909, 11.92], [6.224, 10.375, 11.704], [7.314, 6.647, 12.687], [0.65, 5.14, 11.226], [4.597, 10.316, 5.906], [0.81, 0.624, 8.337], [6.348, 6.304, 9.211], [2.568, 2.725, 11.268], [4.192, 6.753, 14.278], [2.168, 0.381, 9.227], [7.698, 5.417, 9.206], [6.931, 9.369, 12.788], [0.983, 6.756, 10.873], [9.802, 9.83, 15.373], [8.165, 0.832, 18.512], [7.919, 8.916, 19.531], [2.69, 0.804, 22.771], [2.888, 0.078, 19.151], [1.084, 8.688, 15.303], [4.439, 7.203, 23.203], [4.439, 10.01, 23.144], [7.938, 10.012, 23.151], [7.94, 1.953, 23.202], [4.439, 4.761, 23.149], [8.217, 0.597, 15.507], [7.875, 3.578, 19.671], [9.338, 3.322, 17.564], [9.679, 4.807, 21.195], [10.963, 0.445, 16.433], [9.688, 7.529, 21.387], [9.688, 0.807, 22.774], [6.188, 10.055, 21.19], [3.09, 6.588, 18.106], [6.438, 3.731, 17.512], [6.316, 10.378, 18.94], [0.653, 8.649, 19.572], [2.689, 6.055, 22.776], [8.26, 6.256, 16.318], [5.979, 1.159, 17.077], [9.678, 10.056, 21.189], [2.634, 0.961, 14.425], [7.937, 4.763, 23.157], [6.188, 4.807, 21.194], [6.19, 0.806, 22.775], [4.712, 3.408, 15.661], [6.402, 4.902, 19.15], [4.644, 1.134, 19.267], [4.439, 1.951, 23.201], [0.94, 3.392, 21.675], [2.43, 10.162, 16.002], [2.469, 4.914, 18.944], [2.687, 4.803, 21.193], [5.92, 6.609, 18.2], [4.441, 8.641, 21.672], [2.69, 2.276, 21.384], [6.189, 7.528, 21.39], [2.686, 10.052, 21.188], [4.456, 7.93, 17.503], [9.65, 4.558, 19.142], [0.937, 10.011, 23.141], [0.94, 7.203, 23.201], [2.602, 9.15, 17.78], [0.956, 0.771, 19.133], [0.94, 8.64, 21.671], [2.723, 3.774, 17.384], [7.939, 3.396, 21.678], [9.823, 10.07, 19.07], [7.941, 7.205, 23.204], [4.44, 3.392, 21.675], [0.945, 3.599, 19.606], [7.786, 2.154, 16.846], [0.941, 1.952, 23.2], [9.688, 6.057, 22.778], [6.192, 2.279, 21.389], [8.24, 6.056, 19.113], [7.81, 7.509, 17.778], [6.19, 6.056, 22.779], [9.689, 2.28, 21.387], [0.938, 4.761, 23.146], [11.054, 5.57, 18.107], [4.509, 2.666, 17.5], [4.456, 3.996, 19.329], [2.689, 7.526, 21.386], [10.948, 3.681, 15.326], [7.939, 8.646, 21.675], [5.061, 6.641, 15.636], [9.727, 2.886, 13.775], [6.263, 4.739, 15.731], [7.955, 3.493, 15.24], [2.628, 4.044, 15.047], [0.782, 7.166, 13.61], [0.989, 7.624, 17.582], [3.017, 1.176, 17.272], [0.922, 2.397, 17.408], [6.091, 10.159, 15.376], [6.393, 9.01, 17.336], [9.414, 8.845, 17.251], [4.59, 9.004, 19.365], [2.197, 9.725, 12.56], [6.954, 10.191, 10.271], [9.401, 4.664, 16.067]]}, "run_times": ["melt and quench of 2 cells with the learned potential PET-MAD, 64 runs (160 atoms): 1,933 to 5,438 s each on 4 vCPUs (AMD EPYC, Intel Xeon).", "r²SCAN relaxation, 127 runs (160 atoms): 93 to 488 s each on 16 vCPUs (AMD EPYC, Intel Xeon).", "HSE06 single point, 4 runs (160 atoms): 426 to 916 s each on 16 vCPUs (AMD EPYC, Intel Xeon)."]}